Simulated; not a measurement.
{"formula": "BaZnMnTe3", "space_group": "Cmcm", "property": "refractive index and optical absorption", "method": {"name": "r²SCAN+rVV10 by independent particles, moved to HSE06's gap, without excitons, local fields, phonons or spin–orbit coupling", "program": "dft", "known_error": "We have no test on magnets, and in our tests on 54 other crystals with direct gaps over 1.2 eV, it missed the refractive index measured below the gap by 3% on average."}, "notes": ["In a magnet one shift for all transitions is crude, and those within an ion's own shell, which colour many such crystals, are missing. If p, d or f levels of Te form a band edge, spin–orbit coupling mixes them, which can brighten a weak or forbidden transition, though not one that parity forbids, and can shrink the spread between polarisations.", "Spin–orbit coupling, which is left out, narrows the band gap by an estimated 0.07 eV, and may move the onsets by as much.", "The onsets share the error of HSE06's gap. In our tests on eight chalcogenides of divalent manganese, HSE06 missed the measured gap by 0.3 eV on average, and was about 1 eV too narrow in the one oxide.", "Coordinates of k are in the reciprocal axes of the conventional cell.", "The remaining notes are on the crystal's structure and ground state.", "Without a U, the gap in r²SCAN+rVV10 of a compound with moments on an open d shell can be several times too narrow.", "r²SCAN+rVV10 can choose the wrong magnetic order, or give one to a crystal that really has none."], "caution": "Some of these results are doubtful; see the notes after them.", "values": {"refractive_index_at_long_wavelengths": 2.8, "electronic_permittivity": 7.84, "refractive_index_at_589_nm": 3.13, "refractive_index_at_589_nm_by_polarisation": {"along a": 3.12, "along b": 3.04, "along c": 3.22}, "birefringence_at_long_wavelengths": 0.11, "birefringence_at_589_nm": 0.185, "abbe_number": null, "onset_of_direct_absorption_at_1_per_μm_eV": 2.33, "onset_above_band_gap_eV": 0.65, "onset_of_direct_absorption_at_10_per_μm_eV": 2.96, "direct_absorption_at_589_nm_per_μm": 0.39, "efficiency_of_an_ideal_solar_cell_0.5_μm_thick_by_direct_absorption_percent": 13.2}, "structure": {"cell": {"a": 4.37, "b": 14.767, "c": 11.131}, "sites": [["Ba", "4c", 0, 0.2441, 0.25], ["Zn", "4c", 0, 0.5339, 0.25], ["Mn", "4a", 0, 0, 0], ["Te", "4c", 0, 0.9296, 0.25], ["Te", "8f", 0, 0.3691, 0.5526]], "relaxed_in": "r²SCAN+rVV10", "starting_structure": "a calculated one from the Open Quantum Materials Database"}, "ground_state": {"method": "r²SCAN+rVV10", "program": "dft", "energy_above_hull_meV_per_atom": 59, "magnetic_order": "antiferromagnetic"}, "notes_on_the_results": {"notes": ["Every transition is moved up by 0.52 eV, which makes the least direct gap 1.68 eV, as in HSE06. That is also its band gap.", "The transition across r²SCAN+rVV10's least direct gap, at the zone-boundary point k = (0, 1, 0), is forbidden or nearly so: its Kane energy 2|p|²/m is under 0.01 eV. The first transition at that point whose mean Kane energy is 1 eV or more lies 1.73 eV higher.", "Direct absorption that is under 1 per μm, but can still matter in a thick piece, begins at the least direct gap of 1.68 eV.", "Some polarisation reaches 1 per μm at 2.24 eV, and at 2.40 eV all of them do, a spread of 0.16 eV. By axis, it is first reached at 2.24 eV along a, 2.40 eV along b and 2.30 eV along c.", "Up to 9 eV, the mean ε₂, smoothed, has a peak of 15 at 4.4 eV.", "Light of 589 nm lies above the direct gap, so the index there is the real part of a complex one, which we haven't tested and which can change fast with the wavelength. The mean index rises by 0.3258 from 656 to 486 nm, for an Abbe number of 6.5, which doesn't count, since the crystal absorbs at or near those wavelengths.", "Sunlight (AM1.5G) offers 23.0 mA/cm² above the band gap of 1.68 eV, of which a film 500 nm thick on a mirror, with no reflection at its front, absorbs 10.5. With only the radiative loss of a perfect absorber with that gap, a film's efficiency would be 13.2%."]}, "run_times": {"this_property": ["HSE06 single point with band energies (12 atoms, 24 k-points, bands at 1 k-point, spin-polarised): 5.1 min on 16 vCPUs (AMD EPYC).", "r²SCAN+rVV10 single point with independent-particle optics, 2 runs (12 atoms, 120 k-points, spin-polarised): 52 s (1 k-point for the optics, 40 empty bands) and 29 min (84 empty bands) on 16 vCPUs (AMD EPYC).", "Together these used 9.3 vCPU-hours."]}}